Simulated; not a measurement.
{"formula": "C10H16BrCuN4Se2", "space_group": "C2/c", "property": "relaxed structure and formation energy", "method": {"name": "r²SCAN+rVV10", "program": "dft", "known_error": "On molecular and organic crystals with hydrogen in our tests, none with a Hubbard U, it put 14 formation energies 0.1 eV per atom below their measured enthalpies, and made volumes 5% too small, on average. Its competing phases and elements may have used any of our builds. Put on one zero, their energies agreed within 0.13 meV per atom in nine of ten, but about one magnetic run in fifty ended in another state."}, "notes": ["The hull is built from a list of measured and predicted phases of these elements, in the same method. Most of those were relaxed by a learned potential and then loosely by DFT, which in a few left the potential's cell as it was.", "In our tests the cohesive energies of 22 transition metals missed by 0.4 eV per atom on average, and a compound carries its elements' errors in proportion.", "The formation energy leaves out zero-point energy, which matters with so much hydrogen.", "The cohesive energy is relative to free atoms, and not to free molecules.", "An organic compound can lie far above the hull and still keep, since its bonds change only over high barriers.", "The groups are judged by their atoms' distances, and leave out bonds to metals.", "A label such as N1 counts that element's sites, in the structure's order.", "Our list of phases has no other structure of this formula, so none was compared.", "r²SCAN binds monovalent Cu in halides too weakly against divalent Cu and the metal, by 0.3 to 0.5 eV for each Cu atom in our tests against measurement. So it makes the real CuCl, CuBr and CuI unstable, and halides with less Cu too stable.", "r²SCAN+rVV10 puts Cu's and Ag's filled d levels too high, so such a compound's gap is typically 0.6 to 1.1 eV too narrow, and can close."], "structure": {"cell": {"a": 9.991, "b": 10.302, "c": 14.516, "beta": 99.72}, "sites": [["N", "8f", 0.0068, 0.0947, 0.1379], ["N", "8f", 0.2069, 0.0686, 0.4168], ["H", "8f", -0.0032, 0.3008, 0.3379], ["H", "8f", 0.0868, 0.4554, 0.5822], ["H", "8f", 0.1367, 0.46, 0.4693], ["H", "8f", 0.165, -0.0081, 0.219], ["H", "8f", 0.1951, 0.0388, 0.1067], ["H", "8f", 0.1733, 0.4063, 0.0471], ["H", "8f", 0.2001, 0.1576, 0.1953], ["H", "8f", 0.2715, 0.2658, 0.4054], ["Cu", "4e", 0, 0.7607, 0.25], ["C", "8f", 0.0533, 0.2148, 0.3626], ["C", "8f", 0.0874, 0.0044, 0.395], ["C", "8f", 0.1505, 0.069, 0.1667], ["C", "8f", 0.1638, 0.5116, 0.0426], ["C", "8f", 0.1874, 0.1986, 0.3961], ["Se", "8f", 0.0598, 0.1744, 0.9038], ["Br", "4e", 0, 0.5277, 0.25]], "relaxed_in": "r²SCAN+rVV10", "before_relaxation": {"source": "a measured one from the Crystallography Open Database", "space_group": "C2/c", "cell": {"a": 10.297, "b": 10.39, "c": 14.824, "beta": 101.47}, "sites": [["N", "8f", 0.0099, 0.0931, 0.1369], ["N", "8f", 0.1997, 0.0597, 0.4152], ["H", "8f", 0.0125, 0.2893, 0.3458], ["H", "8f", 0.115, 0.4931, 0.5906], ["H", "8f", 0.1335, 0.4629, 0.4903], ["H", "8f", 0.1711, 0.0135, 0.2143], ["H", "8f", 0.1856, 0.0374, 0.1124], ["H", "8f", 0.1872, 0.4077, 0.0379], ["H", "8f", 0.1962, 0.153, 0.1814], ["H", "8f", 0.249, 0.2528, 0.4042], ["Cu", "4e", 0, 0.7548, 0.25], ["C", "8f", 0.0527, 0.2108, 0.364], ["C", "8f", 0.0796, 0.0005, 0.394], ["C", "8f", 0.153, 0.0725, 0.1636], ["C", "8f", 0.173, 0.4975, 0.0477], ["C", "8f", 0.1826, 0.1907, 0.3961], ["Se", "8f", 0.0487, 0.1756, 0.9034], ["Br", "4e", 0, 0.5227, 0.25]]}}, "values": {"formation_energy_eV_per_atom": -0.089, "energy_above_hull_meV_per_atom": 188, "cohesive_energy_eV_per_atom": 4.34, "band_gap_eV": 3.13, "gap_is_direct": true, "least_direct_gap_eV": 3.13, "density_g_per_cm3": 2.23, "volume_Å3_per_atom": 10.83, "magnetic_order": "none", "covalent_groups_of_non_metals_per_formula_unit": {"C5H8N2Se": 2}, "dimensions_of_bonding": 0, "is_polar": false, "nearest_neighbours_Å": {"H–C": 1.08, "N–C": 1.35, "C–Se": 1.87, "Cu–Se": 2.31, "Cu–Br": 2.4}, "neighbours": {"N1 and N2": "3 C at 1.35 to 1.45 Å", "H1, H2, H3, H4, H5, H6, H7 and H8": "1 C at 1.08 to 1.09 Å", "Cu": "2 Se at 2.31 Å and 1 Br at 2.40 Å [CuSe₂Br, flat, with angles of 107 and 146°]", "C1 and C5": "1 H at 1.08 Å, 1 C at 1.36 Å and 1 N at 1.38 Å (C–C–N 107°)", "C2": "2 N at 1.35 and 1.36 Å (106° apart) and 1 Se at 1.87 Å", "C3 and C4": "3 H at 1.09 Å and 1 N at 1.45 Å", "Se": "1 C at 1.87 Å and 1 Cu at 2.31 Å (C–Se–Cu 104°)", "Br": "1 Cu at 2.40 Å"}, "lowest_mixture_of_other_formulas": [{"formula": "NH3", "space_group": "P2_13", "share_of_atoms": 0.306, "formation_energy_eV_per_atom": -0.365, "structure_is_from": "the Materials Project"}, {"formula": "C", "share_of_atoms": 0.275}, {"formula": "NH4Br", "space_group": "P-43m", "share_of_atoms": 0.176, "formation_energy_eV_per_atom": -0.6, "structure_is_from": "the Materials Project"}, {"formula": "CH4", "space_group": "I-43m", "share_of_atoms": 0.096, "formation_energy_eV_per_atom": -0.258, "structure_is_from": "the Materials Project"}, {"formula": "(NH4)2Se5", "space_group": "P2_1/c", "share_of_atoms": 0.088, "formation_energy_eV_per_atom": -0.278, "structure_is_by_analogy": true}, {"formula": "CuSe", "space_group": "P-3m1", "share_of_atoms": 0.059, "formation_energy_eV_per_atom": -0.189, "structure_is_from": "our own calculations"}], "energy_above_that_mixture_meV_per_atom": 188}, "measured": ["Measured at 173 K: a = 10.297 Å, b = 10.390 Å, c = 14.824 Å and β = 101.47° (Kimani et al., Dalton transactions, 2011; COD 7015795). The relaxed volume is 5.2% smaller. In the measured cell, the relaxed fractional coordinates put every atom but H within 0.19 Å of its measured place, and every H within 0.49 Å. A measured place of H is often rough, above all where it was found with X-rays, which hardly see H and put it too near the atom that it is bonded to."], "notes_on_the_results": {"notes": ["DFT reaches this structure both by itself and after a learned potential has taken the relaxation's first steps. No distortion of lower symmetry was looked for, except any that an order of spins or orbitals brings, so the crystal may be unstable against one.", "Its volume ends 5% smaller than in the measured structure from which it began. The calculation leaves out thermal and zero-point expansion.", "The strongest bonds, judged by their lengths, form separate CuC₁₀N₄H₁₆Se₂Br groups, and the shortest contact between those is H–H at 2.31 Å. Between atoms other than H it is C–C at 3.24 Å.", "The formation energy is relative to N₂ molecules, H₂ molecules, fcc Cu, graphite, trigonal Se and solid Br₂.", "No moments survive from a start with parallel spins.", "The band gap is direct, at the zone-boundary point k = (0.5, 0.5, 0). Here k is in the reciprocal axes of the conventional cell."]}, "run_times": {"relaxation_and_ground_state": ["The learned potential PET-MAD, first guess at the structure, which DFT may not use (68 atoms): 34 s on 4 vCPUs (AMD EPYC).", "r²SCAN+rVV10 single point, 2 runs (68 atoms, 16 k-points, spin-polarised): 20 to 26 s each on 16 vCPUs (Intel Xeon).", "r²SCAN+rVV10 relaxation, 3 runs (68 atoms): from 31 s (9 k-points, 17 steps) to 44 s (16 k-points, 14 steps) on 16 vCPUs, summing to 1.8 min.", "r²SCAN+rVV10 single point with band energies, 3 runs (68 atoms, 16 k-points): from 8 s (bands at 15 k-points) to 34 s (bands at 39 k-points) on 16 vCPUs, summing to 60 s.", "Together these used 60 vCPU-minutes."]}}